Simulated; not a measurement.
{"formula": "BaGaN", "space_group": "C2/m", "property": "surface energy and work function", "of": {"face": "(0 0 1)", "terminations": ["N, with N at 0.61 Å beneath it as cut", "Ba, with 2 Ga at 2.61 Å beneath it as cut"]}, "method": {"name": "r²SCAN on a slab", "program": "dft", "known_error": "In our r²SCAN tests on four faces of Fe and Ni, work functions were 0.25 to 1.0 eV too low, and Fe's mean surface energy matched measurement; other magnets' are untested."}, "notes": ["Those differ slightly, which adds to the error of any difference between the runs, and can by itself fail a check.", "The slab was started in the crystal's magnetic order, and no other was tried at the face.", "The surface stress is rough: in our test on one face of a metal, it went from 0.8 to 1.9 N/m with the mesh and the thickness.", "The cut breaks 30.3 Ba–N (2.67 to 2.98 Å) bonds per nm², for the two new faces together.", "The slab's two sides differ, so its energy and stress are their means, and any pair of numbers is in the order of the terminations.", "The slab is bare and stoichiometric. A learned potential (PET-OMat) chose its cut and starting positions, from which r²SCAN relaxed it, with its middle held. A reconstruction may have been missed, and no other thickness was tried."], "caution": "The crystal's structure or ground state is in some doubt; see the notes after the results.", "values": {"mean_surface_energy_J_per_m2": 0.87, "work_function_eV": [3.66, 3.04], "mean_tensile_surface_stress_averaged_over_directions_N_per_m": -0.7, "outer_atoms_move_out_from_slab_middle_A": [{"N": -0.11}, {"Ba": -0.23}]}, "structure": {"cell": {"a": 7.66, "b": 4.307, "c": 8.79, "beta": 102.98}, "sites": [["Ba", "4i", 0.0803, 0, 0.3043], ["Ga", "4i", 0.3347, 0, 0.9997], ["N", "4i", 0.4205, 0, 0.4646]], "relaxed_in": "r²SCAN", "starting_structure": "a calculated one from the Alexandria database", "slab": {"atoms": 24, "thickness_A": 17.1, "surface_cell": {"a": 4.31, "b": 7.66, "gamma": 90.0}}}, "ground_state": {"method": "r²SCAN", "program": "dft", "energy_above_hull_meV_per_atom": 53, "magnetic_order": "antiferromagnetic"}, "notes_on_the_results": {"notes": ["Another cut of this face gives 0.87 J/m², as the mean of its two sides.", "The remaining notes are on the crystal's structure and ground state.", "Learned potentials relaxed some other structures of this formula and put them higher, and DFT didn't calculate them, so one may still be lower.", "Only some starts reach its moments, and DFT often gives such a metal moments that the real one lacks, so this one's may not be real."]}, "run_times": {"this_property": ["The learned potential PET-OMat, first guess at the structure, which DFT may not use (12 atoms): 9 s on 4 vCPUs (AMD EPYC).", "The learned potential PET-OMat, screening and relaxations of candidate slabs, 3 runs (at most 96 atoms): from 62 s (1 face) to 6.1 min (14 faces) on 16 vCPUs (Intel Xeon), summing to 8.6 min.", "r²SCAN relaxation in a fixed cell, 2 runs (spin-polarised, cell with vacuum): 2.5 min (24 atoms, 45 k-points, 7 steps) and 3.0 min (48 atoms, 20 k-points, 5 steps) on 16 vCPUs (AMD EPYC).", "r²SCAN single point, 2 runs (spin-polarised): 52 s (12 atoms, 770 k-points) and 2.6 min (48 atoms, 35 k-points, cell with vacuum) on 16 vCPUs (AMD EPYC).", "r²SCAN single point (24 atoms, 104 k-points, spin-polarised, cell with vacuum): 13 s on one H100 GPU.", "r²SCAN single point (12 atoms, 832 k-points, spin-polarised): 69 s on 4 vCPUs (AMD EPYC 9R45).", "r²SCAN relaxation in a fixed cell, with its SCF unconverged (48 atoms, 25 k-points, spin-polarised, cell with vacuum): 42 min on 16 vCPUs (Intel Xeon).", "r²SCAN relaxation in a fixed cell (48 atoms, 25 k-points, spin-polarised, cell with vacuum, 8 steps): 4.8 h on 32 vCPUs (Intel Xeon).", "r²SCAN single point, with its SCF unconverged (48 atoms, 56 k-points, spin-polarised, cell with vacuum): 3.1 h on 16 vCPUs (Intel Xeon).", "r²SCAN single point (48 atoms, 56 k-points, spin-polarised, cell with vacuum): 2.5 h on 32 vCPUs (Intel Xeon).", "r²SCAN single point, 5 runs (spin-polarised): from 49 s (12 atoms, 936 k-points) to 5.2 min (36 atoms, 52 k-points, cell with vacuum) on 16 vCPUs, summing to 13 min.", "r²SCAN relaxation in a fixed cell, 3 runs (36 atoms, 27 k-points, spin-polarised, cell with vacuum): from 1.7 min (6 steps) to 7.3 min (9 steps) on 16 vCPUs, summing to 12 min.", "Together these used 306 vCPU-hours and 13 s of an H100.", "These runs were for 6 cuts of its faces together."]}}